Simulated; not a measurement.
{"material": "amorphous Si₀.₉Al₀.₁O₁.₉₅ on Si", "family": "amorphous insulators on silicon, germanium and other cubic channels", "design": {"channel": "Si", "host": "Si", "guest": "Al", "share": 0.1, "nitrogen": 0}, "what": "one cell of amorphous Si₀.₉Al₀.₁O₁.₉₅", "formula": "Al4O78Si36", "method": "Quenched from the melt with the learned potential PET-MAD, which also gave the vibrations, and relaxed with its cell in r²SCAN (our DFT code). The gap with vibrations is from one snapshot, so its difference from the gap at rest is noisy. A gap is at Γ. It passes over one filled level for every 20 anions, and up to as many empty ones that are spread over fewer than ten atoms. The optical permittivity is from r²SCAN in VASP.", "check_against_measurements": {"summary": "This method failed its check, against internal photoemission from one group on 12 channels and photoemission from seven groups on silicon. Between channels, a change in the insulator's conduction edge over the channel's valence edge was 0.68 eV off (root mean square), where 0.5 was allowed and predicting no change gives 0.70. A change of insulator was 0.69 eV off for electrons, against 0.64, and 0.87 for holes, against 0.92. Without silica, both were about twice as far off as predicting no change. Against internal photoemission, the conduction edges of insulators other than silica lay 0.5 eV too low on silicon, on average, and 0.5 eV too high on germanium. Barriers for holes were 0.7 eV too high on average, and Al₂O₃'s and HfO₂'s on silicon 0.9 to 2.3 eV too high. Nine of the alloy channels weren't compared, SiGe among them. The channel's gap, which the barrier for electrons subtracts, is unchecked, as are the density, the permittivity and the bonds.", "properties": {}}, "caveats": ["By our own rule, a cell is partly crystallised if its cations' strongest Bragg peak is over half a perfect crystal's. Glassy ones have 0.15 to 0.4 of it, and some lie between.", "The hybrid's gaps of these glasses can miss those of real films by about 2 eV either way. Silica's is 9.9 eV against a measured 8.9 (Afanas'ev and Stesmans, 2000)."], "quench_ps": 13.8, "partly_crystallised": false, "density_g_cm3": 2.254, "optical_permittivity_zz": 2.153, "gap_ev": {"r2scan": 5.466, "hse06": 6.598, "dielectric_dependent_pbe0": 9.6, "dielectric_dependent_pbe0_with_vibrations": 9.193}, "cations": {"Al": {"anions_around": 3.75, "median_bond_angstrom": 1.722}, "Si": {"anions_around": 4.0, "median_bond_angstrom": 1.621}}, "largest_force_left_ev_angstrom": 0.036, "structure_from_learned_potential": {"lattice_angstrom": [[12.012, 0.0, 0.0], [0.0, 12.012, 0.0], [0.0, 0.0, 12.012]], "sites_fractional": [["Si", 0.1718, 0.983, 0.3739], ["O", 0.6825, 0.7418, 0.7566], ["Si", 0.0012, 0.6047, 0.9839], ["O", 0.5071, 0.0587, 0.3982], ["O", 0.2799, 0.7654, 0.1807], ["O", 0.6605, 0.5686, 0.6123], ["O", 0.2598, 0.3948, 0.8756], ["Si", 0.1233, 0.3291, 0.1736], ["O", 0.5184, 0.2796, 0.7654], ["Al", 0.6368, 0.3911, 0.0381], ["O", 0.2717, 0.5652, 0.7127], ["O", 0.2433, 0.0674, 0.2952], ["O", 0.6123, 0.9449, 0.6996], ["O", 0.8535, 0.6536, 0.683], ["Si", 0.7693, 0.0609, 0.2459], ["O", 0.9382, 0.0992, 0.5124], ["O", 0.0778, 0.2585, 0.8787], ["O", 0.5296, 0.4856, 0.022], ["O", 0.2096, 0.7006, 0.555], ["O", 0.7726, 0.7131, 0.4117], ["O", 0.231, 0.8613, 0.3713], ["O", 0.1228, 0.5455, 0.9728], ["O", 0.9541, 0.7741, 0.3118], ["O", 0.8956, 0.5595, 0.3092], ["O", 0.8779, 0.349, 0.8843], ["Si", 0.0513, 0.8567, 0.9957], ["Si", 0.2011, 0.2802, 0.9208], ["O", 0.7721, 0.1109, 0.372], ["Si", 0.2453, 0.8623, 0.8387], ["Si", 0.9427, 0.5799, 0.6176], ["Si", 0.4795, 0.1842, 0.4376], ["O", 0.433, 0.4377, 0.2555], ["Si", 0.323, 0.0958, 0.8074], ["O", 0.4823, 0.873, 0.2817], ["O", 0.9613, 0.6338, 0.4949], ["O", 0.3306, 0.5586, 0.0247], ["Si", 0.5687, 0.9651, 0.3226], ["Si", 0.3444, 0.5043, 0.6153], ["O", 0.5447, 0.276, 0.3643], ["O", 0.6537, 0.1164, 0.8216], ["O", 0.1839, 0.7696, 0.76], ["Si", 0.2355, 0.6191, 0.4513], ["Si", 0.8682, 0.1804, 0.4356], ["O", 0.3741, 0.8275, 0.8495], ["Si", 0.8439, 0.327, 0.6358], ["O", 0.0317, 0.8716, 0.1279], ["O", 0.1977, 0.3507, 0.0528], ["O", 0.4344, 0.8783, 0.0552], ["Si", 0.4752, 0.8279, 0.9405], ["O", 0.3775, 0.379, 0.6364], ["Al", 0.4218, 0.8036, 0.1733], ["O", 0.6652, 0.9059, 0.3961], ["O", 0.1807, 0.8677, 0.9573], ["Al", 0.0416, 0.0382, 0.5824], ["Si", 0.6974, 0.8054, 0.476], ["Si", 0.4309, 0.2603, 0.6674], ["Si", 0.2432, 0.7475, 0.3037], ["Si", 0.1795, 0.6606, 0.6819], ["Si", 0.9495, 0.2499, 0.8311], ["O", 0.9418, 0.2348, 0.335], ["O", 0.5965, 0.3188, 0.1565], ["Si", 0.5744, 0.0084, 0.813], ["Si", 0.7282, 0.6191, 0.7191], ["Si", 0.2361, 0.4794, 0.9797], ["O", 0.3247, 0.1827, 0.7043], ["O", 0.3455, 0.2074, 0.422], ["O", 0.3448, 0.6624, 0.3692], ["O", 0.6415, 0.0253, 0.2229], ["O", 0.012, 0.734, 0.9608], ["O", 0.851, 0.9537, 0.2295], ["O", 0.4478, 0.0535, 0.8244], ["O", 0.9508, 0.5831, 0.1058], ["O", 0.4467, 0.5867, 0.5922], ["O", 0.5006, 0.2015, 0.5687], ["O", 0.1574, 0.0177, 0.5027], ["O", 0.9206, 0.5535, 0.893], ["O", 0.2001, 0.2802, 0.2685], ["O", 0.8688, 0.381, 0.1897], ["Si", 0.4966, 0.3183, 0.2427], ["O", 0.7684, 0.8514, 0.5814], ["O", 0.0616, 0.5954, 0.6809], ["Si", 0.6448, 0.2519, 0.8059], ["Si", 0.4638, 0.5946, 0.0414], ["O", 0.5797, 0.9054, 0.9019], ["O", 0.8187, 0.1604, 0.1658], ["O", 0.9005, 0.1267, 0.8534], ["O", 0.2432, 0.9891, 0.7875], ["O", 0.7304, 0.5199, 0.8101], ["O", 0.6588, 0.3071, 0.9235], ["O", 0.4711, 0.6531, 0.1706], ["O", 0.2658, 0.4994, 0.5004], ["O", 0.8907, 0.4543, 0.619], ["O", 0.7573, 0.4732, 0.0241], ["O", 0.8152, 0.9263, 0.7829], ["O", 0.9786, 0.9448, 0.9271], ["O", 0.8195, 0.2792, 0.5129], ["Si", 0.5635, 0.6143, 0.5292], ["Si", 0.9687, 0.8914, 0.246], ["O", 0.7341, 0.2985, 0.7111], ["O", 0.3991, 0.222, 0.2125], ["O", 0.1517, 0.6548, 0.3491], ["O", 0.0489, 0.971, 0.319], ["Si", 0.7212, 0.8639, 0.7076], ["O", 0.5836, 0.7479, 0.5207], ["Si", 0.8147, 0.4694, 0.9055], ["Si", 0.9078, 0.2528, 0.2051], ["Si", 0.9426, 0.4932, 0.2043], ["Al", 0.4595, 0.5712, 0.3007], ["O", 0.0127, 0.9967, 0.7137], ["O", 0.9506, 0.2656, 0.6964], ["O", 0.026, 0.2441, 0.1355], ["O", 0.2759, 0.1705, 0.9144], ["Si", 0.8973, 0.6727, 0.3817], ["O", 0.5573, 0.5667, 0.4049], ["O", 0.5015, 0.6953, 0.9599], ["Si", 0.9248, 0.9981, 0.8159], ["Si", 0.2976, 0.1914, 0.297], ["O", 0.0724, 0.4463, 0.213]]}, "structure_after_r2scan": {"lattice_angstrom": [[12.082, -0.182, 0.201], [-0.182, 11.769, -0.078], [0.201, -0.078, 12.272]], "sites_fractional": [["Si", 0.1691, 0.9841, 0.3706], ["O", 0.6781, 0.7406, 0.7522], ["Si", 0.0042, 0.6045, 0.9843], ["O", 0.5013, 0.0576, 0.3994], ["O", 0.2765, 0.755, 0.1869], ["O", 0.6567, 0.5613, 0.6147], ["O", 0.2614, 0.399, 0.8755], ["Si", 0.1259, 0.3257, 0.1724], ["O", 0.5221, 0.2789, 0.7572], ["Al", 0.6387, 0.3948, 0.0357], ["O", 0.2624, 0.5608, 0.7124], ["O", 0.2484, 0.066, 0.2938], ["O", 0.6093, 0.9445, 0.7059], ["O", 0.85, 0.6596, 0.6743], ["Si", 0.7679, 0.0531, 0.2531], ["O", 0.9354, 0.0928, 0.508], ["O", 0.0756, 0.2643, 0.8713], ["O", 0.5313, 0.4868, 0.0279], ["O", 0.218, 0.7012, 0.5591], ["O", 0.7795, 0.7211, 0.4113], ["O", 0.2196, 0.8576, 0.37], ["O", 0.1278, 0.5527, 0.9698], ["O", 0.9659, 0.7723, 0.3055], ["O", 0.8983, 0.5584, 0.3082], ["O", 0.8744, 0.3487, 0.8791], ["Si", 0.0469, 0.8651, 0.9938], ["Si", 0.197, 0.2821, 0.9153], ["O", 0.7693, 0.107, 0.3759], ["Si", 0.2444, 0.8601, 0.843], ["Si", 0.9412, 0.5862, 0.6107], ["Si", 0.4784, 0.1882, 0.4322], ["O", 0.4411, 0.4372, 0.2574], ["Si", 0.3237, 0.0945, 0.8059], ["O", 0.4763, 0.8674, 0.2864], ["O", 0.9612, 0.6404, 0.4904], ["O", 0.331, 0.5543, 0.0344], ["Si", 0.5638, 0.961, 0.3279], ["Si", 0.3418, 0.5029, 0.619], ["O", 0.5511, 0.2756, 0.357], ["O", 0.6527, 0.1195, 0.8243], ["O", 0.1828, 0.7655, 0.7661], ["Si", 0.2422, 0.6155, 0.4576], ["Si", 0.8679, 0.1759, 0.4362], ["O", 0.3697, 0.8238, 0.8606], ["Si", 0.8468, 0.3267, 0.6342], ["O", 0.025, 0.8883, 0.1224], ["O", 0.1919, 0.3506, 0.0477], ["O", 0.4277, 0.8807, 0.0625], ["Si", 0.4683, 0.8293, 0.9486], ["O", 0.3773, 0.3785, 0.6423], ["Al", 0.4169, 0.8025, 0.177], ["O", 0.6569, 0.9035, 0.3996], ["O", 0.1774, 0.8752, 0.9585], ["Al", 0.0376, 0.0389, 0.5774], ["Si", 0.6997, 0.809, 0.4779], ["Si", 0.4344, 0.2605, 0.6642], ["Si", 0.2402, 0.7396, 0.3089], ["Si", 0.178, 0.6601, 0.6818], ["Si", 0.9491, 0.2528, 0.8246], ["O", 0.9413, 0.2338, 0.3359], ["O", 0.6049, 0.3203, 0.153], ["Si", 0.5708, 0.0096, 0.8178], ["Si", 0.7266, 0.6177, 0.7157], ["Si", 0.2356, 0.4817, 0.9806], ["O", 0.3303, 0.1768, 0.7021], ["O", 0.3474, 0.2155, 0.4143], ["O", 0.3473, 0.6637, 0.3723], ["O", 0.6408, 0.0186, 0.229], ["O", 0.0086, 0.7373, 0.9675], ["O", 0.8474, 0.9443, 0.2409], ["O", 0.4457, 0.0554, 0.8294], ["O", 0.9565, 0.5766, 0.1048], ["O", 0.4448, 0.5897, 0.5985], ["O", 0.4993, 0.2089, 0.5596], ["O", 0.1532, 0.0217, 0.4967], ["O", 0.9276, 0.5542, 0.8916], ["O", 0.2085, 0.281, 0.2582], ["O", 0.872, 0.3754, 0.1886], ["Si", 0.505, 0.3181, 0.2398], ["O", 0.7665, 0.8621, 0.5804], ["O", 0.0568, 0.6006, 0.6731], ["Si", 0.6441, 0.2556, 0.8029], ["Si", 0.463, 0.5939, 0.0495], ["O", 0.5734, 0.9087, 0.9069], ["O", 0.821, 0.1512, 0.172], ["O", 0.8996, 0.127, 0.8481], ["O", 0.246, 0.9835, 0.7842], ["O", 0.7368, 0.5225, 0.8082], ["O", 0.6522, 0.3174, 0.9163], ["O", 0.4707, 0.6537, 0.1759], ["O", 0.2702, 0.4944, 0.5049], ["O", 0.891, 0.4569, 0.6135], ["O", 0.7605, 0.4779, 0.0199], ["O", 0.8132, 0.9245, 0.7814], ["O", 0.9783, 0.9456, 0.9182], ["O", 0.8223, 0.2753, 0.5152], ["Si", 0.5635, 0.6107, 0.5349], ["Si", 0.97, 0.8946, 0.2442], ["O", 0.7368, 0.2992, 0.71], ["O", 0.4078, 0.2187, 0.2095], ["O", 0.1556, 0.6401, 0.3609], ["O", 0.049, 0.978, 0.3149], ["Si", 0.7184, 0.8661, 0.7062], ["O", 0.5897, 0.7458, 0.5289], ["Si", 0.8166, 0.4724, 0.9015], ["Si", 0.9102, 0.2469, 0.2088], ["Si", 0.9472, 0.4904, 0.2045], ["Al", 0.4633, 0.5733, 0.3057], ["O", 0.0113, 0.9978, 0.7072], ["O", 0.9523, 0.2689, 0.6925], ["O", 0.0291, 0.235, 0.1404], ["O", 0.2688, 0.1707, 0.908], ["Si", 0.9015, 0.6751, 0.3793], ["O", 0.554, 0.5659, 0.4113], ["O", 0.4976, 0.6966, 0.9677], ["Si", 0.9248, 0.9967, 0.811], ["Si", 0.3029, 0.1934, 0.2922], ["O", 0.0752, 0.4442, 0.2136]]}, "run_times": ["r²SCAN and HSE06 on the channel's crystal in our DFT code (8 atoms): 26 s on 16 vCPUs (Intel Xeon).", "melt, quench and vibrations of the glass with PET-MAD, 6 runs (118 atoms): 2,426 to 2,746 s each on 4 vCPUs (AMD EPYC).", "r²SCAN relaxation of the glass in our DFT code, 6 runs (118 atoms): 82 to 181 s each on 16 vCPUs (AMD EPYC, Intel Xeon).", "levels of the glass in our DFT code, once with HSE06 and twice with dielectric-dependent PBE0, 6 runs (118 atoms): 219 to 574 s each on 16 vCPUs (AMD EPYC, Intel Xeon).", "melt and quench of the insulator on the channel with PET-MAD, 10 runs (231 atoms): 1,100 to 1,548 s each on 16 vCPUs (AMD EPYC).", "r²SCAN relaxation of the stack in our DFT code, 10 runs (231 atoms): 100 to 411 s each on 16 vCPUs (AMD EPYC, Intel Xeon)."]}